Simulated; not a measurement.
{"formula": "Mg2B2O5", "space_group": "P-1", "property": "point defect", "of": {"defect": "Ge on B's site", "site": ["B", "2i", 0.1644, 0.1205, 0.8308]}, "method": {"name": "r²SCAN supercell at one k-point, searched from several starting structures in PBEsol, relaxed in VASP, given its energies by single points in our DFT code, corrected for its size, and set against HSE06's band edges", "program": "VASP 6.6.1 for the supercells' structures, with our DFT code for their energies, our DFT code for the band edges and the permittivity, and pydefect 0.10.1 for the correction", "known_error": "Twenty donors' levels were 0.15 eV from measured ones on average, but the seven deeper than 0.1 eV were 0.4 off and the worst 1.4; formation energies were 0.5 eV off for Schottky and Frenkel pairs, nearly all in halides, and a like calculation of neutral oxygen vacancies was 0.8 eV off. All those tests but the oxygen vacancies' had VASP's energies for the supercells, and not our DFT code's. The cells weren't relaxed again in our DFT code, which would usually change the energies only slightly. A capture's relaxation and emission peak are more sensitive to that."}, "notes": ["The remaining notes are on the crystal's structure and ground state.", "The gap in r²SCAN is typically 20 to 30% too narrow, by our tests."], "caution": "Some of these results are doubtful; see the notes after them.", "structure": {"cell": {"a": 3.111, "b": 6.162, "c": 9.202, "alpha": 104.43, "beta": 90.26, "gamma": 92.08}, "sites": [["Mg", "2i", 0.2313, 0.2098, 0.3543], ["Mg", "2i", 0.2657, 0.6271, 0.8973], ["B", "2i", 0.1644, 0.1205, 0.8308], ["B", "2i", 0.1995, 0.6817, 0.3569], ["O", "2i", 0.0632, 0.8618, 0.3001], ["O", "2i", 0.2357, 0.3042, 0.9466], ["O", "2i", 0.2416, 0.4775, 0.2583], ["O", "2i", 0.2708, 0.7249, 0.5053], ["O", "2i", 0.2771, 0.9069, 0.8197]], "relaxed_in": "r²SCAN", "starting_structure": "a measured one from the Crystallography Open Database"}, "values": {"host_band_gap_eV": 7.17, "stable_charges": [1, 0, -1], "further_charges_may_be_stable": true, "transition_levels": [{"charges": "+1/0", "above_valence_band_eV": 3.84, "below_conduction_band_eV": 3.34}, {"charges": "0/-1", "above_valence_band_eV": 3.85, "below_conduction_band_eV": 3.32}], "formation_energy_with_fermi_level_at_valence_band_top_eV": {"+1": -1.1, "0": 2.74, "-1": 6.59}, "formation_energy_with_fermi_level_in_mid_gap_eV": 2.49, "growth_for_these_energies": {"favours_the_defect": "most", "chemical_potentials_from_elements_at_0_K_eV": {"Ge": 0.0, "B": -2.45}, "in_equilibrium_with": ["elemental Ge", "solid Mg₂GeO₄ from the Materials Project", "solid MgGeO₃ from the Materials Project"]}, "unpaired_electrons": {"+1": 0, "0": 1, "-1": 0}, "capture_of_a_carrier": {"charge_before": 0, "captures": "hole", "zero_phonon_line_eV": 3.84, "relaxation_energy_eV": 2.03, "mean_phonon_energy_meV": 57, "huang_rhys_factor": 35.6, "classical_barrier_to_nonradiative_capture_eV": 0.4, "emission_peak_if_radiative_eV": 1.8, "emission_width_at_300_K_eV": 0.9}}, "ground_state": {"method": "r²SCAN", "program": "our DFT code", "energy_above_hull_meV_per_atom": 0, "magnetic_order": "none"}, "notes_on_the_results": {"notes": ["Charges from +1 to −3 were calculated, in a supercell of 108 atoms whose images lie 10.3 Å apart. There, at one mean-value k-point, away from Γ, VASP relaxed 21 defect structures with PBEsol, and then, with r²SCAN, the best at each charge that the defect held. A relaxation stops, often at its first step in the second functional, once it is predicted to gain under 4 meV more in the first or 8 meV in the second, and that gain is counted. One that runs out of steps may have up to 50 meV left. The size correction (after Kumagai and Oba) uses a static permittivity of 6.2 to 7.3 by axis. Of two sites it is on the one that is lowest at a charge of +1, by 0.02 eV in PBEsol. Its other charges were started only there, and on another site its levels may differ.", "Aligned by the mean electrostatic potential, HSE06's valence-band top lies 0.91 eV below r²SCAN's, and its conduction-band bottom 0.25 eV above r²SCAN's, whose gap is 6.02 eV with the supercell's settings. Unless it is said below, a deep level stays put while those edges move, so its depth changes by that edge's shift.", "The formation energies and levels are from single points in our DFT code with r²SCAN, at the same k-point, on the structures that VASP relaxed: the perfect cell's and the defect's at charges of +1, 0, −1, −2 and −3. The elements' energies are our DFT code's too, as the chemical potentials are. The structures, the spins, the orbitals that decide which states count and the relaxation that follows a capture are VASP's. So are r²SCAN's own gap and band edges above, and the energy by which the perfect crystal traps a carrier, which therefore compares only roughly with the energies here.", "At a charge of +1, it has 4 O at 1.71 to 1.91 Å, where B had 3 O at 1.35 to 1.42 Å, and lies 0.6 Å off the site. At a charge of 0, with one unpaired electron and 46% of the atoms' spin on one Ge, it has 3 O at 1.75 to 1.85 Å, where B had 3 O at 1.35 to 1.42 Å, and lies 0.7 Å off the site. At a charge of −1, it has 3 O at 1.79 to 1.95 Å, where B had 3 O at 1.35 to 1.42 Å, and lies 0.7 Å off the site, and one O atom has moved 0.9 Å away from the defect's site. At a charge of −3, it has 2 O at 1.81 Å and 1 B at 2.07 Å, where B had 3 O at 1.35 to 1.42 Å (of which 1 O is now 2.77 Å away), and lies 1.0 Å off the site, and 2 O atoms have moved 1.0 Å away from the defect's site.", "At a charge of 0 the defect can capture a hole from the valence-band top, which frees 3.84 eV. The atoms then move, by 4.3 amu^½ Å in mass-weighted distance, and give 2.03 eV to phonons, so the emission peaks at 1.80 eV. Of that relaxation, 0.42 eV is the correction for the cell's size, mostly for the ions' polarisation beyond it. The motion and its forces are only those within the cell. By the forces that set off that motion, the phonons' mean energy is 57 meV, and so the Huang–Rhys factor is 36. That makes the band 0.80 eV wide at half its height in the cold, and 0.90 eV at 300 K. The two states' parabolas cross 0.40 eV up, which is the classical barrier to capture without light. Any error in HSE06's gap passes into these energies. Stiff modes rule the phonons' mean energy, so the Huang–Rhys factor is a lower bound. The hole is taken from its band's edge, though by this method it first traps itself in this crystal, by 1.12 eV, which would lower the zero-phonon line by as much. In our tests in GaN, this method's emission peaks were 0.15 to 0.9 eV too low.", "At a charge of −3, but for the move of the conduction-band bottom to HSE06's, electrons are bound hardly more deeply than in the perfect crystal, if at all, and may lie on the host. So that charge isn't counted. Whether a charge more negative than −1 is stable isn't known, since that turns on an energy that this method can't give.", "These numbers aren't settled, and are only for information. With the Fermi level at the valence-band top, the formation energy came out at 12.82 eV at a charge of −2 and 18.87 eV at −3. Counted from the valence-band top, the runs put the level (−1/−3) at 6.14 eV.", "O₂ is taken as no richer than at 1000 K and 1 bar, and all else is at 0 K. With the Fermi level less than 1.10 eV above the valence-band top, or less than 0.58 eV below the conduction-band bottom, its energy is below zero, so it would form until it had pushed the Fermi level back. The supercell's shape and volume were held, and the strain around this Ge reaches its images, so the formation energies may be too high or too low.", "The charge 0 is stable by only 0.01 eV, which is within this method's error, so it may not be stable at all. Only the nearest neighbours are listed, so longer bonds may be left out. HSE06 often makes so wide a gap too narrow, by a few tenths of an eV or, in the widest, by over 2 eV, so levels may lie further from one edge or both than is given, and one just inside the true gap may be missed. The edges' error also passes into the formation energies of charged states, and of those with a shallow or localised carrier."]}, "run_times": {"this_property": ["Our DFT code, r²SCAN single point, 7 runs: from 12 s (18 atoms, 60 k-points) to 46 s (108 atoms, 1 k-point, spin-polarised) on 4 vCPUs, summing to 3.4 min.", "Our DFT code, HSE06 single point with band energies (18 atoms, 30 k-points, bands at 1 k-point): 47 s on 16 vCPUs (AMD EPYC).", "Our DFT code, r²SCAN single point with band energies (18 atoms, 120 k-points, bands at 4 k-points): 9 s on 16 vCPUs (AMD EPYC).", "Our DFT code, r²SCAN DFPT Γ-point phonons, permittivity and Born charges with their ground state (18 atoms, 60 k-points, further k-points of its own for the field's response): 32 s on 16 vCPUs (AMD EPYC).", "pydefect, finite-size charge corrections, 23 runs: 2 to 5 s each on 4 vCPUs (AMD EPYC), summing to 69 s.", "Its runs, timed or not, include those on the perfect crystal, and any on an element, but not those behind its hull of competing phases."]}}